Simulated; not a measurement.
{"formula": "Ta2PdSe2S4", "space_group": "C2/m", "property": "phonon spectrum", "method": {"name": "harmonic phonons by finite displacements in r²SCAN+rVV10", "program": "The DFT code for the forces and phonopy 4.13 for the interpolation, with our own scripts for the force constants and sums", "known_error": "In our tests on crystals that r²SCAN makes metals without moments, the entropy at 298 K was typically 2% from the measured one and at worst 13% too low (13 crystals), the highest optical frequency at Γ, without any longitudinal shift, typically 4% and at worst 14% (14), and the zone's boundary wasn't tested."}, "notes": ["The force constants are from frozen waves at 6 distinct wavevectors, on a superlattice that is at least 6 Å across. The softest waves were calculated again with more k-points.", "The electrons are smeared by 0.15 eV, which weakens any anomaly that comes from the Fermi surface.", "The sums over the modes are given whether or not the crystal survives to each temperature, and leave out anharmonicity, thermal expansion and the electrons' part.", "The k-points can move a metal's low modes far: in our tests a denser mesh raised one by half in one metal, and made a large imaginary one real in another.", "An instability that the Fermi surface causes between the calculated wavevectors could be missed, as could a weak one to a uniform strain.", "The Debye temperature is that of a Debye spectrum with the same mean frequency, and can lie far from the usual one, which rests on the sound waves.", "Wavevectors q are in the reciprocal axes of the conventional cell.", "The values leave out spin–orbit coupling."], "caution": "Some of these results are doubtful; see the notes after them.", "values": {"has_imaginary_modes": false, "highest_frequency_cm-1": 377, "optical_frequencies_at_gamma_cm-1": [65, 75, 75, 96, 98, 103, 133, 136, 178, 203, 220, 231, 236, 245, 263, 268, 279, 279, 320, 321, 350, 357, 371, 374], "frequencies_at_zone_boundary_cm-1": {"q = (0, 0, 1/2)": [22, 32, 38, 54, 76, 82, 86, 92, 114, 120, 138, 181, 202, 212, 220, 249, 256, 256, 263, 278, 285, 313, 323, 355, 355, 372, 374], "q = (1, 0, 0)": [23, 42, 44, 59, 75, 83, 83, 93, 115, 118, 140, 181, 201, 209, 218, 253, 254, 257, 262, 279, 283, 313, 322, 348, 356, 373, 377], "q = (1, 0, 1/2)": [26, 27, 43, 62, 74, 76, 90, 100, 103, 129, 138, 177, 203, 222, 230, 232, 242, 264, 268, 277, 279, 316, 323, 343, 362, 370, 376], "q = (1/2, 1/2, 1/2)": [67, 84, 88, 107, 111, 125, 128, 162, 163, 176, 196, 202, 209, 212, 242, 247, 254, 292, 295, 315, 319, 332, 338, 339, 341, 355, 355], "q = (1/2, 1/2, 0)": [68, 83, 89, 108, 110, 125, 128, 162, 164, 175, 197, 200, 210, 210, 245, 245, 255, 291, 297, 313, 318, 331, 338, 339, 340, 355, 357]}, "dispersion_cm-1": {"(ζ, 0, 0)": {"ζ = 0": [0, 0, 0, 65, 75, 75, 96, 98, 103, 133, 136, 178, 203, 220, 231, 236, 245, 263, 268, 279, 279, 320, 321, 350, 357, 371, 374], "ζ = 1/2*": [18, 27, 47, 57, 61, 79, 89, 102, 111, 124, 140, 180, 201, 214, 224, 244, 251, 260, 265, 279, 282, 315, 323, 348, 357, 372, 375], "ζ = 1": [23, 42, 44, 59, 75, 83, 83, 93, 115, 118, 140, 181, 201, 209, 218, 253, 254, 257, 262, 279, 283, 313, 322, 348, 356, 373, 377]}, "(0, ζ, 0)": {"ζ = 0": [0, 0, 0, 65, 75, 75, 96, 98, 103, 133, 136, 178, 203, 220, 231, 236, 245, 263, 268, 279, 279, 320, 321, 350, 357, 371, 374], "ζ = 1/2*": [67, 84, 88, 109, 110, 126, 128, 162, 163, 176, 195, 203, 208, 211, 243, 248, 254, 292, 295, 314, 318, 331, 337, 340, 340, 356, 356], "ζ = 1": [23, 42, 44, 59, 75, 83, 83, 93, 115, 118, 140, 181, 201, 209, 218, 253, 254, 257, 262, 279, 283, 313, 322, 348, 356, 373, 377]}, "(0, 0, ζ)": {"ζ = 0": [0, 0, 0, 65, 75, 75, 96, 98, 103, 133, 136, 178, 203, 220, 231, 236, 245, 263, 268, 279, 279, 320, 321, 350, 357, 371, 374], "ζ = 1/4*": [14, 15, 44, 59, 59, 79, 90, 104, 110, 124, 138, 179, 202, 215, 225, 242, 251, 260, 266, 279, 282, 316, 323, 352, 356, 372, 374], "ζ = 1/2": [22, 32, 38, 54, 76, 82, 86, 92, 114, 120, 138, 181, 202, 212, 220, 249, 256, 256, 263, 278, 285, 313, 323, 355, 355, 372, 374]}}, "density_of_states": {"bin_width_cm-1": 20, "percent_of_modes": [0, 2, 3, 7, 7, 7, 7, 3, 6, 2, 7, 4, 8, 4, 6, 8, 6, 9, 4]}, "mean_frequency_cm-1": 212, "mean_frequency_by_element_cm-1": {"Pd": 146, "Ta": 142, "Se": 168, "S": 286}, "debye_temperature_of_the_mean_frequency_K": 408, "widest_gap_cm-1": 0, "zero_point_energy_meV_per_atom": 39.5, "vibrational_free_energy_meV_per_atom": {"50 K": 39, "100 K": 36, "200 K": 20, "298 K": -6, "600 K": -127, "1000 K": -346}, "vibrational_entropy_J_per_K_mol_atoms": {"50 K": 3.2, "100 K": 9.4, "200 K": 21.0, "298 K": 29.5, "600 K": 46.0, "1000 K": 58.5}, "isochoric_heat_capacity_J_per_K_mol_atoms": {"50 K": 5.6, "100 K": 12.8, "200 K": 20.1, "298 K": 22.5, "600 K": 24.3, "1000 K": 24.7}, "isochoric_specific_heat_at_298_K_J_per_g_K": 0.269, "mean_on_site_force_constant_N_per_m": {"Pd": 188, "Ta": 283, "Se": 150, "S": 166}, "rms_displacement_along_one_axis_at_298_K_Å": null, "rms_displacement_along_one_axis_at_0_K_Å": null, "rms_displacement_by_axis_at_298_K_Å": null}, "structure": {"cell": {"a": 12.204, "b": 3.308, "c": 10.013, "beta": 114.87}, "sites": [["Pd", "2a", 0, 0, 0], ["Ta", "4i", 0.3171, 0, 0.705], ["Se", "4i", 0.0041, 0, 0.2476], ["S", "4i", 0.2097, 0, 0.1269], ["S", "4i", 0.3336, 0, 0.4544]], "relaxed_in": "r²SCAN+rVV10", "starting_structure": "a calculated one, made by putting other elements into a structure from the Materials Project or the Crystallography Open Database and relaxing it with the learned potential PET-OMat"}, "ground_state": {"method": "r²SCAN+rVV10", "program": "dft", "energy_above_hull_meV_per_atom": 0, "magnetic_order": "none"}, "notes_on_the_results": {"notes": ["No mode is imaginary at the wavevectors that were calculated. Between them the interpolation dips to 6i cm⁻¹ in a few modes, which is probably its own error.", "The zone's boundary is listed only where a wave doubles the cell. The softest mode there has 56% of its kinetic energy on Ta, 26% on Se and 18% on S, and moves the atoms mostly along b.", "The spectrum has no gap wider than 6 cm⁻¹.", "The displacements are unsettled and may be far off, and the sums at 50 to 200 K are less sure than the rest, since they rest on the longest waves, which the interpolation makes too soft.", "It's calculated as a metal, without LO–TO splitting, so if the real crystal has a gap, the top of each band of modes may be too low.", "The dispersion's lines are in the reciprocal axes of the conventional cell, and run from Γ up to the wave that doubles the primitive cell. A point with * is interpolated, which is least sure for the lowest branches, and can make a real mode imaginary. On a superlattice under 10 Å across, a low mode with * can be off by half or more, as one was in our test of HfVGe. Here the interpolation may well make the lowest modes too soft."]}, "run_times": {"this_property": ["r²SCAN+rVV10 single point, 112 runs: from 18 s (9 atoms, 336 k-points) to 98 s (18 atoms, 432 k-points) on 16 vCPUs (AMD EPYC), summing to 89 min.", "phonopy, phonon spectrum and thermal properties from given force constants (9 atoms): 2 s on 4 vCPUs (Intel Xeon).", "phonopy, phonon density of states from given force constants (9 atoms): 1 s on 4 vCPUs (Intel Xeon).", "phonopy, phonon dispersion from given force constants (9 atoms): 1 s on 4 vCPUs (Intel Xeon).", "Together these used 24 vCPU-hours."]}}